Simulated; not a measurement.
{"formula": "In6IBr5", "space_group": "C2/m", "property": "effective masses", "method": {"name": "r²SCAN+rVV10 without spin–orbit coupling or phonons, as the bare bands' conductivity masses, averaged over each edge's carriers at 300 K", "program": "The DFT code and BoltzTraP2 26.3.1", "known_error": "In our tests against HSE06 with spin–orbit coupling, r²SCAN's mean masses were 8% off for the electrons of 12 semiconductors and 13% off for the holes of nine, which were mostly too light."}, "notes": ["A carrier's mass is the harmonic mean over directions.", "The distance to the next band is the least at one k-point, among the states within 0.1 eV of the edge."], "caution": "The crystal's structure or ground state is in some doubt; see the notes after the results.", "values": {"electron_mass_mₑ": 0.26, "electron_masses_by_direction_mₑ": {"at 3° from [101]": 0.16, "along b": 0.27, "at 9° from [10−1]": 0.65}, "electron_density_of_states_mass_mₑ": 0.29, "effective_density_of_conduction_states_at_300_K_per_cm3": 3.9e+18, "conduction_bottom_at": "Γ", "distance_to_the_next_conduction_band_eV": 0.78, "hole_mass_mₑ": 0.29, "hole_masses_by_direction_mₑ": {"at 10° from c": 0.2, "at 10° from the normal to the bc plane": 0.32, "along b": 0.44}, "hole_density_of_states_mass_mₑ": 0.28, "effective_density_of_valence_states_at_300_K_per_cm3": 3.8e+18, "valence_top_at": "Γ", "distance_to_the_next_valence_band_eV": 0.74}, "structure": {"cell": {"a": 7.282, "b": 15.472, "c": 8.022, "beta": 115.71}, "sites": [["In", "4i", 0.3015, 0, 0.7777], ["In", "8j", 0.2195, 0.3277, 0.7214], ["I", "2a", 0, 0, 0], ["Br", "2d", 0, 0.5, 0.5], ["Br", "4g", 0, 0.3072, 0], ["Br", "4h", 0, 0.1321, 0.5]], "relaxed_in": "r²SCAN+rVV10", "starting_structure": "a calculated one from the Alexandria database"}, "ground_state": {"method": "r²SCAN+rVV10", "program": "dft", "energy_above_hull_meV_per_atom": 63, "magnetic_order": "none"}, "notes_on_the_results": {"notes": ["The remaining notes are on the crystal's structure and ground state.", "The crystal's relaxation moved far from the starting structure.", "At its size, the gap in r²SCAN+rVV10 is typically 20 to 40% too narrow, by our tests, and can be under half the real one."]}, "run_times": {"this_property": ["r²SCAN+rVV10 single point with band energies, 6 runs (12 atoms, 60 k-points): from 7 s (bands at 46 k-points) to 36 s (bands at 320 k-points) on 16 vCPUs (Intel Xeon), summing to 2.2 min.", "BoltzTraP2, band interpolation and Boltzmann transport (12 atoms, 2 bands, 652 irreducible k-points): 14 s on 4 vCPUs (Intel Xeon).", "Together these used 37 vCPU-minutes."]}}